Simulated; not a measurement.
{"series": "Responses to fields and strains: Hf0.25Zr0.75O2 with n uncompensated anion vacancies, in a cell of 32 formula units, stress-free", "what_changes": "the number n", "about": "These values are gathered from the members' own records, and the series may have further members that aren't given here. A pair of members is compared in the methods that have both. The methods disagree on it if two put it in opposite orders, each by more than any stated margin, and it's otherwise too close to tell if one is within that margin. Signs are counted likewise. A percentage is null where the mean size is within the margin. Agreement between methods doesn't show that they're right.", "quantities": [{"quantity": "the polar phase's mean static permittivity", "methods_and_checks": ["DFT, for one domain at 0 K, from structures that the learned potential PET-MAD proposed. Each functional has its own relaxations. Against measurements, the static permittivity of stress-free cells in r²SCAN+rVV10 had errors of −31 to +145% (8 values) in HfO2 and its alloys and −11 to +27% (6 values) in ZrO2 and its alloys."], "members": [{"member": "n = 0 (Zr24Hf8O64)", "r²SCAN+rVV10": 23.9, "r²SCAN": 24.7, "PBEsol": 25.3, "LDA": 23.6, "HSE06": 23.7}, {"member": "n = 1 (Zr24Hf8O63)", "r²SCAN+rVV10": 24.0, "r²SCAN": 24.7, "PBEsol": 25.3, "LDA": 23.7, "HSE06": 23.7}, {"member": "n = 2 (Zr24Hf8O62)", "r²SCAN+rVV10": 24.0, "r²SCAN": 24.7, "PBEsol": 25.3, "LDA": 23.7, "HSE06": 23.6}, {"member": "n = 3 (Zr24Hf8O61)", "r²SCAN+rVV10": 24.0, "r²SCAN": 24.6, "PBEsol": 25.2, "LDA": 23.7, "HSE06": 23.6}, {"member": "n = 4 (Zr24Hf8O60)", "r²SCAN+rVV10": 24.5, "r²SCAN": 25.2, "PBEsol": 25.8, "LDA": 24.4, "HSE06": 24.0}], "agreement": {"margin": 0.2, "all methods": {"on_each_member's_sign": {"agree": 5, "disagree": 0}, "on_each_pair's_order": {"agree": 4, "disagree": 0, "too_close_to_tell": 6}}, "r²SCAN against r²SCAN+rVV10": {"on_each_member's_sign": {"agree": 5, "disagree": 0}, "on_each_pair's_order": {"agree": 4, "disagree": 0, "too_close_to_tell": 6}, "mean_difference": 0.7, "mean_absolute_difference_as_percent_of_the_mean_size": 2.9, "mean_absolute_difference_in_changes_between_members_as_percent_of_their_mean_size": 33.3}, "PBEsol against r²SCAN+rVV10": {"on_each_member's_sign": {"agree": 5, "disagree": 0}, "on_each_pair's_order": {"agree": 4, "disagree": 0, "too_close_to_tell": 6}, "mean_difference": 1.3, "mean_absolute_difference_as_percent_of_the_mean_size": 5.4, "mean_absolute_difference_in_changes_between_members_as_percent_of_their_mean_size": 33.3}, "LDA against r²SCAN+rVV10": {"on_each_member's_sign": {"agree": 5, "disagree": 0}, "on_each_pair's_order": {"agree": 4, "disagree": 0, "too_close_to_tell": 6}, "mean_difference": -0.26, "mean_absolute_difference_as_percent_of_the_mean_size": 1.1, "mean_absolute_difference_in_changes_between_members_as_percent_of_their_mean_size": 33.3}, "HSE06 against r²SCAN+rVV10": {"on_each_member's_sign": {"agree": 5, "disagree": 0}, "on_each_pair's_order": {"agree": 4, "disagree": 0, "too_close_to_tell": 6}, "mean_difference": -0.36, "mean_absolute_difference_as_percent_of_the_mean_size": 1.5, "mean_absolute_difference_in_changes_between_members_as_percent_of_their_mean_size": 58.3}}}, {"quantity": "the polar phase's e33, in C/m²", "methods_and_checks": ["DFT, for one domain at 0 K, from structures that the learned potential PET-MAD proposed. Each functional has its own relaxations. Signs are for an axis along the polarisation, as counted from the fluorite structure. This quantity wasn't checked against measurements in HfO2 or ZrO2."], "members": [{"member": "n = 0 (Zr24Hf8O64)", "r²SCAN+rVV10": -1.59, "r²SCAN": -1.43, "PBEsol": -1.5, "LDA": -1.69, "HSE06": -1.38}, {"member": "n = 1 (Zr24Hf8O63)", "r²SCAN+rVV10": -1.78, "r²SCAN": -1.6, "PBEsol": -1.68, "LDA": -1.91, "HSE06": -1.52}, {"member": "n = 2 (Zr24Hf8O62)", "r²SCAN+rVV10": -1.94, "r²SCAN": -1.74, "PBEsol": -1.83, "LDA": -2.07, "HSE06": -1.66}, {"member": "n = 3 (Zr24Hf8O61)", "r²SCAN+rVV10": -2.14, "r²SCAN": -1.93, "PBEsol": -2.03, "LDA": -2.29, "HSE06": -1.82}, {"member": "n = 4 (Zr24Hf8O60)", "r²SCAN+rVV10": -2.17, "r²SCAN": -1.94, "PBEsol": -2.06, "LDA": -2.34, "HSE06": -1.84}], "agreement": {"margin": 0.015, "all methods": {"on_each_member's_sign": {"agree": 5, "disagree": 0}, "on_each_pair's_order": {"agree": 9, "disagree": 0, "too_close_to_tell": 1}}, "r²SCAN against r²SCAN+rVV10": {"on_each_member's_sign": {"agree": 5, "disagree": 0}, "on_each_pair's_order": {"agree": 9, "disagree": 0, "too_close_to_tell": 1}, "mean_difference": 0.196, "mean_absolute_difference_as_percent_of_the_mean_size": 10.2, "mean_absolute_difference_in_changes_between_members_as_percent_of_their_mean_size": 11.2}, "PBEsol against r²SCAN+rVV10": {"on_each_member's_sign": {"agree": 5, "disagree": 0}, "on_each_pair's_order": {"agree": 10, "disagree": 0}, "mean_difference": 0.104, "mean_absolute_difference_as_percent_of_the_mean_size": 5.4, "mean_absolute_difference_in_changes_between_members_as_percent_of_their_mean_size": 3.3}, "LDA against r²SCAN+rVV10": {"on_each_member's_sign": {"agree": 5, "disagree": 0}, "on_each_pair's_order": {"agree": 10, "disagree": 0}, "mean_difference": -0.136, "mean_absolute_difference_as_percent_of_the_mean_size": 7.1, "mean_absolute_difference_in_changes_between_members_as_percent_of_their_mean_size": 10.5}, "HSE06 against r²SCAN+rVV10": {"on_each_member's_sign": {"agree": 5, "disagree": 0}, "on_each_pair's_order": {"agree": 10, "disagree": 0}, "mean_difference": 0.28, "mean_absolute_difference_as_percent_of_the_mean_size": 14.6, "mean_absolute_difference_in_changes_between_members_as_percent_of_their_mean_size": 19.7}}}, {"quantity": "the polar phase's d33 with its plane clamped, in pm/V", "methods_and_checks": ["DFT, for one domain at 0 K, from structures that the learned potential PET-MAD proposed. Each functional has its own relaxations. Signs are for an axis along the polarisation, as counted from the fluorite structure. This quantity wasn't checked against measurements in HfO2 or ZrO2."], "members": [{"member": "n = 0 (Zr24Hf8O64)", "r²SCAN+rVV10": -4.15, "r²SCAN": -3.69, "PBEsol": -4.05, "LDA": -4.45, "HSE06": -3.43}, {"member": "n = 1 (Zr24Hf8O63)", "r²SCAN+rVV10": -4.9, "r²SCAN": -4.3, "PBEsol": -4.78, "LDA": -5.33, "HSE06": -3.94}, {"member": "n = 2 (Zr24Hf8O62)", "r²SCAN+rVV10": -5.63, "r²SCAN": -4.95, "PBEsol": -5.52, "LDA": -6.17, "HSE06": -4.5}, {"member": "n = 3 (Zr24Hf8O61)", "r²SCAN+rVV10": -6.65, "r²SCAN": -5.8, "PBEsol": -6.55, "LDA": -7.42, "HSE06": -5.18}, {"member": "n = 4 (Zr24Hf8O60)", "r²SCAN+rVV10": -6.8, "r²SCAN": -5.9, "PBEsol": -6.73, "LDA": -7.64, "HSE06": -5.34}], "agreement": {"margin": 0.05, "all methods": {"on_each_member's_sign": {"agree": 5, "disagree": 0}, "on_each_pair's_order": {"agree": 10, "disagree": 0}}, "r²SCAN against r²SCAN+rVV10": {"on_each_member's_sign": {"agree": 5, "disagree": 0}, "on_each_pair's_order": {"agree": 10, "disagree": 0}, "mean_difference": 0.698, "mean_absolute_difference_as_percent_of_the_mean_size": 12.4, "mean_absolute_difference_in_changes_between_members_as_percent_of_their_mean_size": 16.0}, "PBEsol against r²SCAN+rVV10": {"on_each_member's_sign": {"agree": 5, "disagree": 0}, "on_each_pair's_order": {"agree": 10, "disagree": 0}, "mean_difference": 0.1, "mean_absolute_difference_as_percent_of_the_mean_size": 1.8, "mean_absolute_difference_in_changes_between_members_as_percent_of_their_mean_size": 1.6}, "LDA against r²SCAN+rVV10": {"on_each_member's_sign": {"agree": 5, "disagree": 0}, "on_each_pair's_order": {"agree": 10, "disagree": 0}, "mean_difference": -0.576, "mean_absolute_difference_as_percent_of_the_mean_size": 10.2, "mean_absolute_difference_in_changes_between_members_as_percent_of_their_mean_size": 20.1}, "HSE06 against r²SCAN+rVV10": {"on_each_member's_sign": {"agree": 5, "disagree": 0}, "on_each_pair's_order": {"agree": 10, "disagree": 0}, "mean_difference": 1.15, "mean_absolute_difference_as_percent_of_the_mean_size": 20.4, "mean_absolute_difference_in_changes_between_members_as_percent_of_their_mean_size": 28.4}}}, {"quantity": "the tetragonal phase's mean static permittivity", "methods_and_checks": ["DFT, for one domain at 0 K, from structures that the learned potential PET-MAD proposed. Each functional has its own relaxations. Against measurements, the static permittivity of stress-free cells in r²SCAN+rVV10 had errors of −31 to +145% (8 values) in HfO2 and its alloys and −11 to +27% (6 values) in ZrO2 and its alloys."], "members": [{"member": "n = 0 (Zr24Hf8O64)", "r²SCAN+rVV10": 53.5, "r²SCAN": 65.2, "PBEsol": 56.6, "LDA": 42.8, "HSE06": 56.9}, {"member": "n = 1 (Zr24Hf8O63)", "r²SCAN+rVV10": 53.7, "r²SCAN": 64.3, "PBEsol": 57.8, "LDA": 44.2, "HSE06": 56.2}, {"member": "n = 2 (Zr24Hf8O62)", "r²SCAN+rVV10": 52.4, "r²SCAN": 61.9, "PBEsol": 56.9, "LDA": 44.1, "HSE06": 54.6}, {"member": "n = 3 (Zr24Hf8O61)", "r²SCAN+rVV10": 53.2, "r²SCAN": 63.7, "PBEsol": 58.1, "LDA": 44.9, "HSE06": 55.6}, {"member": "n = 4 (Zr24Hf8O60)", "r²SCAN+rVV10": 51.7, "r²SCAN": 60.0, "PBEsol": 56.8, "LDA": 45.1, "HSE06": 52.7}], "agreement": {"margin": 0.5, "all methods": {"on_each_member's_sign": {"agree": 5, "disagree": 0}, "on_each_pair's_order": {"agree": 1, "disagree": 7, "too_close_to_tell": 2}}, "r²SCAN against r²SCAN+rVV10": {"on_each_member's_sign": {"agree": 5, "disagree": 0}, "on_each_pair's_order": {"agree": 7, "disagree": 0, "too_close_to_tell": 3}, "mean_difference": 10.1, "mean_absolute_difference_as_percent_of_the_mean_size": 19.1, "mean_absolute_difference_in_changes_between_members_as_percent_of_their_mean_size": 154.9}, "PBEsol against r²SCAN+rVV10": {"on_each_member's_sign": {"agree": 5, "disagree": 0}, "on_each_pair's_order": {"agree": 4, "disagree": 0, "too_close_to_tell": 6}, "mean_difference": 4.34, "mean_absolute_difference_as_percent_of_the_mean_size": 8.2, "mean_absolute_difference_in_changes_between_members_as_percent_of_their_mean_size": 94.1}, "LDA against r²SCAN+rVV10": {"on_each_member's_sign": {"agree": 5, "disagree": 0}, "on_each_pair's_order": {"agree": 1, "disagree": 4, "too_close_to_tell": 5}, "mean_difference": -8.68, "mean_absolute_difference_as_percent_of_the_mean_size": 16.4, "mean_absolute_difference_in_changes_between_members_as_percent_of_their_mean_size": 184.3}, "HSE06 against r²SCAN+rVV10": {"on_each_member's_sign": {"agree": 5, "disagree": 0}, "on_each_pair's_order": {"agree": 7, "disagree": 0, "too_close_to_tell": 3}, "mean_difference": 2.3, "mean_absolute_difference_as_percent_of_the_mean_size": 4.3, "mean_absolute_difference_in_changes_between_members_as_percent_of_their_mean_size": 100.0}}}, {"quantity": "the monoclinic phase's mean static permittivity", "methods_and_checks": ["DFT, for one domain at 0 K, from structures that the learned potential PET-MAD proposed. Each functional has its own relaxations. Against measurements, the static permittivity of stress-free cells in r²SCAN+rVV10 had errors of −31 to +145% (8 values) in HfO2 and its alloys and −11 to +27% (6 values) in ZrO2 and its alloys."], "members": [{"member": "n = 0 (Zr24Hf8O64)", "r²SCAN+rVV10": 19.1, "r²SCAN": 19.5, "PBEsol": 20.0, "LDA": 19.0, "HSE06": 18.7}, {"member": "n = 1 (Zr24Hf8O63)", "r²SCAN+rVV10": 19.2, "r²SCAN": 19.4, "PBEsol": 20.0, "LDA": 19.1, "HSE06": 18.6}, {"member": "n = 2 (Zr24Hf8O62)", "r²SCAN+rVV10": 19.4, "r²SCAN": 19.7, "PBEsol": 20.5, "LDA": 19.6, "HSE06": 18.8}, {"member": "n = 3 (Zr24Hf8O61)", "r²SCAN+rVV10": 19.5, "r²SCAN": 19.7, "PBEsol": 20.6, "LDA": 19.8, "HSE06": 18.7}, {"member": "n = 4 (Zr24Hf8O60)", "note": "Its own record lists a doubt. In LDA the monoclinic phase's gap is under 0.6 eV, where a functional's error in the gap can weigh heavily on the responses.", "r²SCAN+rVV10": 19.9, "r²SCAN": 20.2, "PBEsol": 21.3, "LDA": 20.5, "HSE06": 19.1}], "agreement": {"margin": 0.2, "all methods": {"on_each_member's_sign": {"agree": 5, "disagree": 0}, "on_each_pair's_order": {"agree": 4, "disagree": 0, "too_close_to_tell": 6}}, "r²SCAN against r²SCAN+rVV10": {"on_each_member's_sign": {"agree": 5, "disagree": 0}, "on_each_pair's_order": {"agree": 5, "disagree": 0, "too_close_to_tell": 5}, "mean_difference": 0.28, "mean_absolute_difference_as_percent_of_the_mean_size": 1.4, "mean_absolute_difference_in_changes_between_members_as_percent_of_their_mean_size": 26.3}, "PBEsol against r²SCAN+rVV10": {"on_each_member's_sign": {"agree": 5, "disagree": 0}, "on_each_pair's_order": {"agree": 7, "disagree": 0, "too_close_to_tell": 3}, "mean_difference": 1.06, "mean_absolute_difference_as_percent_of_the_mean_size": 5.5, "mean_absolute_difference_in_changes_between_members_as_percent_of_their_mean_size": 73.7}, "LDA against r²SCAN+rVV10": {"on_each_member's_sign": {"agree": 5, "disagree": 0}, "on_each_pair's_order": {"agree": 7, "disagree": 0, "too_close_to_tell": 3}, "mean_difference": 0.18, "mean_absolute_difference_as_percent_of_the_mean_size": 1.3, "mean_absolute_difference_in_changes_between_members_as_percent_of_their_mean_size": 94.7}, "HSE06 against r²SCAN+rVV10": {"on_each_member's_sign": {"agree": 5, "disagree": 0}, "on_each_pair's_order": {"agree": 4, "disagree": 0, "too_close_to_tell": 6}, "mean_difference": -0.64, "mean_absolute_difference_as_percent_of_the_mean_size": 3.3, "mean_absolute_difference_in_changes_between_members_as_percent_of_their_mean_size": 52.6}}}]}